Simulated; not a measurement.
{"formula": "V2Pt9In", "space_group": "P4/mmm", "property": "Bader charges", "method": {"name": "r²SCAN, with Bader's analysis of the density", "program": "our DFT code", "known_error": "In our tests on over 100 crystals, our DFT code's and VASP's mean charges of an element differed by 0.01 e in the median, and by about 0.3 e at most, in perchlorates, where our DFT code's match a calculation with all the electrons."}, "notes": ["Sites are numbered by element in the order of the structure's list, and are given only where an element's atoms differ by 0.05 e or more.", "A Bader charge is not an oxidation state: in a salt it's usually smaller, and in an alloy it also counts how the atoms share the space.", "Our own script averages the atoms' charges, and gives any maximum of the density on a bond between two like atoms of a non-metal or metalloid to those atoms.", "Electrons between the atoms, as in an electride, count as an atom's unless the density has a maximum there.", "The values leave out spin–orbit coupling.", "The remaining notes are on the crystal's structure and ground state.", "r²SCAN can give a metal moments that are too large, or that the real one lacks, and can choose the wrong order."], "values": {"mean_charges_e": {"V": 1.44, "Pt": -0.44, "In": 1.09}, "charges_of_unlike_sites_e": {"Pt1": -0.48, "Pt2": -0.46, "Pt3": -0.42, "Pt4": -0.43}, "mean_basin_volumes_Å3": {"V": 9.1, "Pt": 16.9, "In": 13.0}}, "structure": {"cell": {"a": 3.923, "c": 11.885}, "sites": [["V", "2g", 0, 0, 0.3331], ["Pt", "1c", 0.5, 0.5, 0], ["Pt", "2e", 0, 0.5, 0.5], ["Pt", "2h", 0.5, 0.5, 0.3383], ["Pt", "4i", 0, 0.5, 0.1779], ["In", "1a", 0, 0, 0]], "relaxed_in": "r²SCAN", "starting_structure": "a calculated one from the Alexandria database"}, "ground_state": {"method": "r²SCAN", "program": "our DFT code", "energy_above_hull_meV_per_atom": 2, "magnetic_order": "antiferromagnetic"}, "run_times": {"this_property": ["Our DFT code, r²SCAN single point with Bader charges (24 atoms, 324 k-points, spin-polarised): 2.0 min on 16 vCPUs (Intel Xeon)."]}}